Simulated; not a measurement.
{"formula": "LiEuNiF6", "space_group": "P-31c", "property": "refractive index and optical absorption", "method": {"name": "r²SCAN+U by independent particles, moved to HSE06's gap, without excitons, local fields, phonons or spin–orbit coupling", "program": "dft", "known_error": "We have no test on magnets, and in our tests on 54 other crystals with direct gaps over 1.2 eV, it missed the refractive index measured below the gap by 3% on average."}, "notes": ["Spin–orbit coupling, which is left out, splits a partly filled f shell, and may change the gap and this spectrum markedly.", "The onsets share the error of HSE06's gap. In our tests on 44 magnetic insulators of 3d metals, HSE06 missed the measured gap, mostly an edge of absorption, by 0.7 eV on average, and was usually too wide.", "The remaining notes are on the crystal's structure and ground state.", "r²SCAN puts Eu's filled 4f levels too high, which narrows the gap of a compound of divalent Eu or closes it, and its volume can be 5% too small. It also binds trivalent Eu too weakly, by about 0.6 eV for each Eu atom beyond its usual error, in our test against measurement.", "Beside the open 4f shell of trivalent Ce, Eu or Yb, the gap in r²SCAN+U usually opens at the 4f levels, and was 4 to 8 times too narrow in our tests on five oxides.", "r²SCAN+U can choose the wrong magnetic order, or give one to a crystal that really has none."], "caution": "Some of these results are doubtful; see the notes after them.", "structure": {"cell": {"a": 5.109, "c": 9.942}, "sites": [["Li", "2c", "1/3", "2/3", 0.25], ["Eu", "2b", 0, 0, 0], ["Ni", "2d", "2/3", "1/3", 0.25], ["F", "12i", 0.0024, 0.3523, 0.6371]], "relaxed_in": "r²SCAN+U (U = 2.4 eV on Ni)", "starting_structure": "a calculated one from the Open Quantum Materials Database"}, "values": {"refractive_index_at_long_wavelengths": 1.52, "electronic_permittivity": 2.31, "refractive_index_at_589_nm": 1.54, "refractive_index_at_589_nm_by_polarisation": {"across c": 1.53, "along c": 1.55}, "birefringence_at_long_wavelengths": 0.024, "birefringence_at_589_nm": 0.032, "abbe_number": 28, "onset_of_direct_absorption_at_1_per_μm_eV": 3.41, "onset_above_band_gap_eV": 0.02, "onset_of_direct_absorption_at_10_per_μm_eV": 3.73, "direct_absorption_at_589_nm_per_μm": 0, "efficiency_of_an_ideal_solar_cell_0.5_μm_thick_by_direct_absorption_percent": 1.3}, "ground_state": {"method": "r²SCAN+U", "program": "dft", "energy_above_hull_meV_per_atom": 41, "magnetic_order": "antiferromagnetic", "kind_of_order_is_decided_in_this_method": false}, "notes_on_the_results": {"notes": ["Every transition is moved up by 2.59 eV, which makes the least direct gap 3.40 eV, as in HSE06. That is also its band gap, to within 0.02 eV.", "The transition across r²SCAN+U's least direct gap is forbidden or nearly so: its Kane energy 2|p|²/m is under 0.01 eV. No transition at that point up to 3.0 eV higher has a mean Kane energy of 1 eV.", "Some polarisation reaches 1 per μm at 3.40 eV, and at 3.70 eV all of them do, a spread of 0.30 eV. By axis, it is first reached at 3.42 eV across c and 3.40 eV along c. In between, the strongest absorption falls back to 0.05 per μm, at 3.64 eV.", "Up to 10 eV, the mean ε₂, smoothed by 0.1 eV, has peaks of 1.1 at 4.0 eV, 0.25 at 4.6 eV, 0.27 at 6.2 eV and 0.22 at 8.8 eV.", "The shift exceeds the gap that it corrects, so the strength of the absorption near the edge is uncertain. Where that absorption is strong, the index is uncertain too, even at long wavelengths. In a magnet one shift for all transitions is crude, and those within an ion's own shell, which colour many such crystals, are missing. Its magnetic order, with its orbitals, has less symmetry than the given structure, and so adds to any difference between polarisations. Domains, or warmth, would average that part out. r²SCAN+U misplaces the f levels of Eu, so the transitions from or to them are unreliable.", "The order of its spins splits polarisations that the given structure makes alike, so the spread of the onsets is unsure, and the birefringence may owe something to that order.", "The remaining notes are on the crystal's structure and ground state.", "Its Eu has a moment of about 6 μB, which marks it as trivalent, or nearly so. The real trivalent ion has no moment in its ground state, since its orbital moment, which is left out here, cancels its spin. r²SCAN+U also puts its one empty majority-spin 4f level at or just above the Fermi level, which closes any real gap or makes it far too narrow.", "The magnetic order is undecided, since the lowest states are too close to rank with confidence.", "In its magnetic order, a distortion strains the crystal by up to 1.1% and shifts atoms by up to 0.02 Å, which is averaged out in the structure that is given."]}, "run_times": {"this_property": ["HSE06 single point with band energies (36 atoms, 16 k-points, bands at 7 k-points, spin-polarised): 2.5 min on 16 vCPUs (Intel Xeon).", "r²SCAN+U single point with independent-particle optics (36 atoms, 90 k-points, 45-point k-mesh for the optics, 328 bands, k·p interpolation between the k-points, spin-polarised): 2.7 min on 16 vCPUs (Intel Xeon).", "r²SCAN+U single point with independent-particle optics, with its SCF unconverged (36 atoms, 90 k-points, 1 k-point for the optics, 113 empty bands, spin-polarised): 3.7 min on 16 vCPUs (Intel Xeon).", "r²SCAN+U single point with independent-particle optics (36 atoms, 90 k-points, 1 k-point for the optics, 113 empty bands, spin-polarised): 5.0 min on 16 vCPUs (Intel Xeon).", "Together these used 3.7 vCPU-hours."]}}